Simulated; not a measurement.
{"formula": "Zr6C3ON2", "space_group": "C2/m", "property": "plasma frequency and Fermi velocity", "method": {"name": "r²SCAN", "program": "The DFT code and BoltzTraP2 26.3.1", "known_error": "In our tests on 28 metals, its plasma frequencies missed the measured ones by 13% in the median and were mostly too high, most of all in the magnets Fe and FeSn, at 1.7 and 2.6 times the measured."}, "notes": ["BoltzTraP2 interpolated the bands from 7743 irreducible k-points. The sums over the Fermi surface are at 300 K, without spin–orbit coupling. The plasma frequency is Drude's, unscreened. All electrons are taken to have one mean free path λ, which isn't calculated. Correlations that make electrons heavier are left out."], "values": {"plasma_frequency_eV": 4.86, "rms_fermi_velocity_1e5_m_per_s": 6.8, "resistivity_times_mean_free_path_1e-16_ohm_m2": 14.9, "lowest_plasma_frequency_eV": 4.18, "highest_plasma_frequency_eV": 5.68, "resistivity_times_mean_free_path_along_best_axis_1e-16_ohm_m2": 11.4, "resistivity_times_mean_free_path_along_worst_axis_1e-16_ohm_m2": 19.3}, "structure": {"cell": {"a": 14.354, "b": 3.283, "c": 6.595, "beta": 103.51}, "sites": [["Zr", "4i", 0.1672, 0, 0.0842], ["Zr", "4i", 0.1709, 0, 0.5837], ["Zr", "4i", 0.4987, 0, 0.7629], ["C", "2a", 0, 0, 0], ["C", "4i", 0.3338, 0, 0.6654], ["O", "2c", 0, 0, 0.5], ["N", "4i", 0.3351, 0, 0.1708]], "relaxed_in": "r²SCAN", "starting_structure": "a calculated one from the Alexandria database"}, "ground_state": {"method": "r²SCAN", "program": "dft", "energy_above_hull_meV_per_atom": 9, "magnetic_order": "none"}, "notes_on_the_results": {"notes": ["The plasma frequency is 5.68 eV along b, 4.60 at 20° from the normal to the ab plane and 4.18 at 20° from a, with a root mean square of 4.86. On their own k-mesh, these sums have 0.25 states per eV and atom at the Fermi level.", "The resistivity times λ is 11.4 × 10⁻¹⁶ Ω m² along b, 15.9 at 21° from the normal to the ab plane and 19.3 along [10−1], with a harmonic mean of 14.9."]}, "run_times": {"this_property": ["r²SCAN single point with band energies, 14 runs (12 atoms, 288 k-points): from 10 s (bands at 144 k-points) to 30 s (bands at 1,310 k-points) on 16 vCPUs (AMD EPYC), summing to 4.8 min.", "BoltzTraP2, band interpolation and Boltzmann transport, 4 runs (12 atoms, 5 bands): from 7 s (144 irreducible k-points) to 46 s (2,620 irreducible k-points) on 4 vCPUs (AMD EPYC), summing to 75 s.", "BoltzTraP2, band interpolation and Boltzmann transport (12 atoms, 5 bands, 7,743 irreducible k-points): 2.5 min on 32 vCPUs (AMD EPYC).", "Together these used 2.7 vCPU-hours."]}}